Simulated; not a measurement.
{"formula": "Sc3RuGaAl2Ge2", "space_group": "Amm2", "property": "Mössbauer parameters", "of": {"nucleus": "99Ru"}, "method": {"name": "r²SCAN", "program": "dft", "known_error": "In our tests its isomer shifts missed 11 measured ones by 0.06 mm/s on average, of a range of 1.9."}, "notes": ["The parameters are for atoms at rest. Velocities are for the γ ray of 89.4 keV. The coupling is eQVzz, for the excited level's tabulated quadrupole moment Q of +231 mb (Stone, IAEA, INDC(NDS)-0833, 2021).", "The isomer shift is against Ru metal, from the density at the nucleus by a straight line that is fitted to the measured shifts of 11 sites. Four of those are complex ions, which we calculated in salts of our own choice. We haven't compared this nucleus's calculated couplings with measured ones.", "Where the asymmetry is near 1, the signs and Vzz's axis say little."], "values": {"sites": {"Ru": {"isomer_shift_mm_per_s": -0.21, "quadrupole_coupling_mm_per_s": 0.12, "Vzz_1e21_V_per_m2": 1.56, "asymmetry": 0.9, "Vzz_axis": "along a"}}}, "structure": {"cell": {"a": 4.084, "b": 11.486, "c": 6.668}, "sites": [["Sc", "2a", 0, 0, 0], ["Sc", "4d", 0, 0.2089, 0.3713], ["Ru", "2a", 0, 0, 0.5858], ["Ga", "2b", 0.5, 0, 0.344], ["Al", "4e", 0.5, 0.1161, 0.6994], ["Ge", "4e", 0.5, 0.1681, 0.0801]], "relaxed_in": "r²SCAN", "starting_structure": "a calculated one from the Open Quantum Materials Database"}, "ground_state": {"method": "r²SCAN", "program": "dft", "energy_above_hull_meV_per_atom": 14, "magnetic_order": "none"}, "notes_on_the_results": {"notes": ["By Löwdin's projections, Ru's d orbitals hold 7.63 electrons, and dxy + dx²−y² − (dxz + dyz)/2 − dz² is +0.08, with z along the axis of Vzz. These counts move charge from anions to cations, so they compare only between sites with like neighbours, and to about 0.03 electron. A positive imbalance makes Vzz more positive, but uneven p orbitals, which aren't counted, often outweigh it."]}, "run_times": {"this_property": ["r²SCAN single point with electric field gradients, 2 runs (9 atoms): 20 s (1,152 k-points) and 35 s (2,496 k-points) on 16 vCPUs (AMD EPYC).", "r²SCAN single point (9 atoms, 576 k-points): 46 s on 4 vCPUs (AMD EPYC).", "Together these used 18 vCPU-minutes."]}}